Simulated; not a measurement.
{"formula": "ZnGaAlF6", "space_group": "P312", "property": "electronic permittivity and Born charges", "method": {"name": "HSE06 perturbation theory, with the ions held, on the structure from r²SCAN", "program": "dft", "known_error": "In our tests of HSE06 on 19 crystals without moments, the electronic permittivity was typically 2% from the measured one, and at worst 35% too low."}, "notes": ["The indices and the reflectance, at normal incidence, hold well below the gap and above the vibrations, and the polarisability is by Clausius and Mossotti's relation. A single permittivity is a mean over directions, and the single index and the reflectance follow from the mean electronic permittivity. The principal indices are listed lowest first, and the birefringence is their spread.", "Tensors have x along a and y in the plane of a and b, and a Born tensor is that of the atom at its site's listed position, with a row for each direction of the field.", "The structure's stability wasn't tested in HSE06.", "The remaining notes are on the crystal's structure and ground state.", "The gap of a halide in r²SCAN is typically 25 to 35% too narrow, by our tests."], "values": {"electronic_permittivity": 2.29, "refractive_index": 1.51, "principal_refractive_indices": [1.512, 1.512, 1.515], "birefringence": 0.003, "reflectance_below_the_gap": 0.042, "electronic_polarisability_Å3_per_formula_unit": 9.24, "electronic_permittivity_tensor": [[2.29, 0, 0], [0, 2.29, 0], [0, 0, 2.29]], "born_charges_e": [{"site": "Zn", "mean": 2.26, "tensor": [[2.37, 0, 0], [0, 2.37, 0], [0, 0, 2.02]]}, {"site": "Ga", "mean": 1.68, "tensor": [[1.46, 0, 0], [0, 1.46, 0], [0, 0, 2.13]]}, {"site": "Al", "mean": 2.95, "tensor": [[3.05, 0, 0], [0, 3.05, 0], [0, 0, 2.74]]}, {"site": "F", "mean": -1.15, "tensor": [[-1.14, -0.05, 0.19], [-0.04, -1.16, -0.42], [0.2, -0.38, -1.15]]}]}, "structure": {"cell": {"a": 5.162, "c": 5.583}, "sites": [["Zn", "1a", 0, 0, 0], ["Ga", "1d", "1/3", "2/3", 0.5], ["Al", "1e", "2/3", "1/3", 0], ["F", "6l", 0.3644, 0.0572, 0.8156]], "relaxed_in": "r²SCAN", "starting_structure": "a calculated one from the Alexandria database"}, "ground_state": {"method": "r²SCAN", "program": "dft", "energy_above_hull_meV_per_atom": 118, "magnetic_order": "none"}, "run_times": {"this_property": ["HSE06 single point (9 atoms, 3×3×3 k-mesh): 8 s on 16 vCPUs (Intel Xeon).", "HSE06 DFPT permittivity and Born charges with their ground state (9 atoms, 3×3×3 k-mesh, further k-points of its own for the field's response): 17 s on 16 vCPUs (Intel Xeon).", "Together these used 6.7 vCPU-minutes."]}}